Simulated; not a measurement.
{"formula": "Tb3Ni6Al2", "space_group": "Im-3m", "property": "optical response and colour of a metal", "method": {"name": "r²SCAN", "program": "our DFT code", "known_error": "In our tests on 21 metals, its reflectance near 633 nm missed the measured one by 4 percentage points in the median, but by 19 to 28 in copper, TiN and AuAl₂, and in an earlier test by 38 in VN."}, "notes": ["The spectrum is that of independent particles, without local fields or spin–orbit coupling. The free electrons' damping isn't calculated, but taken as 0.1 eV. The transitions between bands are smeared by 0.1 eV, and their lifetimes, which would smooth peaks and dips, are left out.", "A reflectance is a flat surface's at normal incidence, and the colour is that of its mirror reflection in daylight. They and ε are means over polarisations. The film is free-standing and has that mean ε, and the sunlight is AM1.5G. The sphere is far smaller than the wavelength, and a value for a range is a mean over photon energy.", "The 4f electrons of Tb are held in the core, so every transition from or to them is missing.", "The lowest plasmon is taken as the first energy at which ε₁ rises through zero with an ε₂ under 2, or under 5 if that zero is sharp. The strongest peak of energy loss can lie far higher. Over 8 eV ε₁ often grazes zero, so the plasmon can be many eV wide, and another zero could have counted. Its energy hasn't been tested against measurement.", "The remaining notes are on the crystal's structure and ground state.", "Tb is calculated as trivalent, with its 4f electrons held in the core, so their moment and levels are left out. Its PAW file is pslibrary's, regenerated with an added f projector that was set by agreement with VASP."], "structure": {"cell": {"a": 8.877}, "sites": [["Tb", "12e", 0.2941, 0, 0], ["Ni", "24h", 0, 0.3339, 0.3339], ["Al", "8c", 0.25, 0.25, 0.25]], "relaxed_in": "r²SCAN", "starting_structure": "a calculated one from the Materials Project"}, "values": {"unscreened_plasma_energy_of_free_electrons_eV": 2.27, "lowest_plasmon_eV": 14.03, "interband_onset_eV": null, "reflectance_percent": {"450 nm": 51, "550 nm": 65, "633 nm": 71, "650 nm": 69}, "permittivity_at_633_nm": {"ε1": -16, "ε2": 32}, "interband_ε2": {"0.5 eV": 96, "0.75 eV": 63, "1 eV": 35, "1.25 eV": 26, "1.5 eV": 27, "2 eV": 27, "3 eV": 10, "5 eV": 6.2}, "plasmonic_quality_−ε1/ε2_at_633_nm": 0.49, "colour_CIELAB": {"L*": 85, "a*": -1, "b*": 13, "C*": 13}, "sunlight_absorbed_by_an_opaque_piece_percent": 39, "daylight_through_a_10_nm_film_percent": 22, "absorption_of_a_small_sphere_in_water_um2_per_um3": {"400 to 700 nm": 18, "700 to 1350 nm": 4.4}, "mean_interband_ε2_from_800_to_2500_nm": 45}, "ground_state": {"method": "r²SCAN", "program": "our DFT code", "energy_above_hull_meV_per_atom": 0, "magnetic_order_without_4f_moments": "none"}, "notes_on_the_results": {"notes": ["The mean ε₁ first rises through zero at 0.26 eV, but with an ε₂ of 121 that is too damped to count as a plasmon. The lowest zero that is sharp, or has little loss, is the plasmon at 14.03 eV.", "Up to 8 eV, the mean ε₂ of the transitions between bands has a local peak of 42 at 1.8 eV. It is already over 1 at 0.3 eV, the lowest energy that is looked at, so no onset is given. A clear window, in which it stays under 1 just above the plasmon, is looked for only where the plasmon lies under 5 eV.", "The absorption of a small sphere of it in water has no strong, clear peak between 0.5 and 5 eV, but rises to 83 μm² per μm³ by 5 eV. The sphere's plasmon needs ε₁ near −3.5 and a small ε₂."]}, "run_times": {"this_property": ["Our DFT code, r²SCAN single point with independent-particle optics (22 atoms, 6×6×6 k-mesh, 343 bands, k·p interpolation between the k-points): 3.3 min on 4 vCPUs (AMD EPYC)."]}}